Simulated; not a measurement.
{"reaction": "BiF3 + NH3 → BiF2(NH2) + HF", "what": "Exchange of F in bismuth trifluoride with NH3, in the gas", "ligands": {"NH2": "amido"}, "about": "Each species is calculated as one uncharged molecule in vacuum, in its lowest form found, whatever its form in a real solid, liquid or vapour. Molecules are chosen to fill series, and some have never been made.", "series": ["Exchange of F in MF3 with NH3, in the gas", "Exchange of X in BiX3 with NH3, in the gas"], "method": {"program": "The DFT code, in Gaussian basis sets, with all electrons and scalar relativity (X2C).", "structures": "Shapes, conformers and spins were searched with the learned potential OrbMol-v2. The lowest few of each spin were then relaxed in PBE0-D3(BJ), which also gave the harmonic vibrations. That used x2c-TZVPPall on C and H, and the energies' basis on other atoms.", "energies": "Single points on those structures, each with a search for lower electronic states, in x2c-TZVPPall (quadruple zeta from K on) with added diffuse functions, and with no counterpoise correction. Open shells are unrestricted, and so is a singlet where that lowers it. Each species has the spin that is lowest in ωB97M-V, which is the main method. ωB97M(2) is a double hybrid.", "CCSD(T)": "On restricted Hartree–Fock orbitals, in x2c-TZVPPall, plus MP2's change on going to x2c-QZVPPall with added diffuse functions. Hf to Hg instead have cc-pwCVTZ-PP and cc-pwCVQZ-PP, with core potentials. The valence is correlated, with any shells just under it, and the rest is frozen. It isn't extrapolated to a complete basis.", "thermal_terms": "An ideal gas at 1 bar, of rigid rotors with PBE0-D3(BJ)'s unscaled harmonic vibrations. The entropy of modes under about 100 cm⁻¹ is damped by Grimme's formula. Only one conformer counts, so entropies and free energies of floppy molecules are rough. All the methods share these terms, and the spin–orbit shift.", "charges_and_bond_orders": "Intrinsic charges and spin populations come from the DFT code's own form of intrinsic atomic orbitals, and bond orders are Wiberg–Mayer indices in similar orbitals.", "spin_orbit_coupling": "Its shift is that of self-consistent two-component PBE0, in a triple-zeta basis with spin–orbit core potentials on heavy atoms. A light degenerate radical has its first-order lowering instead, and a free F, Cl or Br atom has its hydride's shift plus that lowering (an atom's from the DFT code's built-in PBE atom)."}, "check_against_measurements": "This reaction counts as unchecked, as the check had too few cases like it. On 30 measured exchange enthalpies (nearly all the mean, per ligand, of replacing all of a centre's halides, methyls or hydrides with HF or water), ωB97M-V is off by a mean of 5 kJ/mol (11%), and passes the marks that were set beforehand.", "check_of_the_search": "Of 139 random reactions that were searched again, with 2.5 times the effort and other random starts, 0 of 263 species and 2 of 32 saddles came out over 4 kJ/mol lower. The largest fall in a barrier was 41 kJ/mol (13%). The reaction enthalpies moved by a mean of 0.1 kJ/mol (0.04%). That leaves out 1 whose repeat hadn't ended.", "products_less_reactants": {"enthalpy_at_298_K_kJ_per_mol": {"ωB97M-V": 58.0, "PBE0-D3(BJ)": 53.8, "r²SCAN-D4": 63.6, "ωB97M(2)": 57.7, "CCSD(T)": 49.6}, "agreement": "The 5 values agree on its sign. They span 14 kJ/mol, or 24% of ωB97M-V's.", "its_parts_kJ_per_mol": {"ωB97M-V electronic energy": 67.0, "spin–orbit shift": -5.0, "PBE0-D3(BJ) zero-point energy": -5.4, "heating to 298 K": 1.4}, "PBE0-D3(BJ)_entropy_at_298_K_J_per_mol_K": 13, "ωB97M-V_Gibbs_energy_at_1_bar_kJ_per_mol": {"298 K": 54, "500 K": 52, "700 K": 49}, "D3(BJ)_dispersion's_part_of_PBE0's_value_kJ_per_mol": -2.9}, "barrier": {"path": "One step, in the reactant's spin, in which one molecule of the co-reactant binds to the centre, and passes a hydrogen to the leaving ligand's donor atom. No other mechanism was searched, and one may be faster. Any complex of the two reactants isn't calculated here. Where a Lewis acid meets a base such as NH3 or H2O, the barrier from their complex can be higher by 100 kJ/mol or more.", "search": "It's the lowest found in 16 tries with the learned potential OrbMol-v2, refined in PBE0-D3(BJ). It was followed downhill to both sides in PBE0-D3(BJ) too.", "check_against_measurements": "This kind of step is unchecked, as the check had no such case. A check on 9 measured activation energies (of β-hydride elimination from alkyls of B, Al and Ga, and of the decay of SiH4, Si2H6 and GeH4) missed its marks, as only 5 gave a saddle in PBE0. With ωB97M-V added for such saddles, 9 of the same cases give one, and ωB97M-V is off by a mean of 10 kJ/mol (6.3%), and most on Si2H6, whose saddle lies under its products. Its changes between like molecules are 83% off, and too few are clear for a verdict.", "notes": ["In enthalpy the saddle lies below the separate products, so parting those takes more than this barrier."], "from_the_separate_reactants_to_the_saddle_without_tunnelling": {"enthalpy_at_298_K_kJ_per_mol": {"ωB97M-V": 10.3, "PBE0-D3(BJ)": -1.0, "r²SCAN-D4": 1.5, "ωB97M(2)": 13.5, "CCSD(T)": 9.4}, "agreement": "The 5 values leave its sign open, as at least one is within 4 kJ/mol of zero. They span 15 kJ/mol, or 141% of ωB97M-V's.", "its_parts_kJ_per_mol": {"ωB97M-V electronic energy": 18.4, "spin–orbit shift": -1.4, "PBE0-D3(BJ) zero-point energy": -2.0, "heating to 298 K": -4.6}, "PBE0-D3(BJ)_entropy_at_298_K_J_per_mol_K": -135, "ωB97M-V_Gibbs_energy_at_1_bar_kJ_per_mol": {"298 K": 51, "500 K": 79, "700 K": 108}, "D3(BJ)_dispersion's_part_of_PBE0's_value_kJ_per_mol": -7.0}, "saddle_in_PBE0-D3(BJ)": {"imaginary_wavenumber_cm⁻¹": 385, "breaking": [{"bond": "N–H", "length_Å": 1.31, "order": 0.43}, {"bond": "Bi–F", "length_Å": 2.577, "order": 0.14}], "forming": [{"bond": "F–H", "length_Å": 1.113, "order": 0.4}, {"bond": "Bi–N", "length_Å": 2.191, "order": 0.71}], "moving_hydrogen's_intrinsic_charge_e": 0.39, "centre's_intrinsic_charge_e": 1.68, "atoms_Å": "Bi 0.000 0.000 0.000; F 1.310 -0.901 -2.029; F 1.100 -0.517 1.594; F -1.819 -0.163 0.875; N -0.055 -2.116 -0.568; H 0.749 -1.718 -1.523; H 0.337 -2.680 0.177; H -0.979 -2.463 -0.790"}}, "rates": {"method": "Transition-state theory for this one path, with no tunnelling or recrossing, for a free precursor molecule in 100 Pa of the co-reactant. It's capped where the step or its reverse would outrun the collisions of hard spheres 5 Å across. Where the two bind by over about 90 kJ/mol, most of the precursor can be held as their complex, and reacts more slowly than this. It's the forward rate alone, in the high-pressure limit, so a small molecule at a reactor's pressure can be far slower, and a surface far faster. The rates aren't checked against measurements, and an error of 10 kJ/mol changes one 8-fold at 300 °C. The methods share their entropies, whose error can be tenfold too, and isn't in the spread.", "200 °C": {"log10_of_the_rate_per_s": {"ωB97M-V": 1.2, "PBE0-D3(BJ)": 1.7, "r²SCAN-D4": 0.6, "ωB97M(2)": 1.2, "CCSD(T)": 1.8}, "spread_across_methods_in_powers_of_ten": 1.2, "in_ωB97M-V": {"set_by": "the products' parting", "ΔH_kJ_per_mol": 60, "log10_of_the_prefactor_of_exp(−ΔH/RT)_per_s": 7.8}}, "300 °C": {"log10_of_the_rate_per_s": {"ωB97M-V": 1.9, "PBE0-D3(BJ)": 2.7, "r²SCAN-D4": 1.8, "ωB97M(2)": 1.6, "CCSD(T)": 2.0}, "spread_across_methods_in_powers_of_ten": 1.1, "in_ωB97M-V": {"set_by": "the saddle", "ΔH_kJ_per_mol": 11, "log10_of_the_prefactor_of_exp(−ΔH/RT)_per_s": 2.9}}, "400 °C": {"log10_of_the_rate_per_s": {"ωB97M-V": 2.1, "PBE0-D3(BJ)": 3.0, "r²SCAN-D4": 2.6, "ωB97M(2)": 1.8, "CCSD(T)": 2.2}, "spread_across_methods_in_powers_of_ten": 1.1, "in_ωB97M-V": {"set_by": "the saddle", "ΔH_kJ_per_mol": 12, "log10_of_the_prefactor_of_exp(−ΔH/RT)_per_s": 3.0}}}, "species": [{"species": "BiF3", "name": "bismuth trifluoride", "formula": "BiF3", "spin": "singlet", "starts_relaxed": {"by the learned potential": 16, "by DFT, until clearly higher": 3}, "in_PBE0-D3(BJ)": {"bonds_to_the_centre": [{"ligand": "F", "count": 3, "distances_Å": {"Bi–F": 1.986}, "bond_order": 0.65, "relaxed_force_constant_N_per_m": 351, "ligand's_intrinsic_charge_e": -0.6}], "angles_degrees": {"F–Bi–F": [95]}, "centre's_charge_e": {"intrinsic": 1.79, "Bader": 2.06}, "dipole_moment_D": 5.01, "highest_filled_level_eV": -10.14, "orbital_gap_eV": 8.35, "zero_point_energy_kJ_per_mol": 13.8, "entropy_at_298_K_J_per_mol_K": 315, "strongest_harmonic_infrared_bands_[cm⁻¹,km/mol]": [[169, 8], [192, 17], [581, 225], [608, 62]], "atoms_Å": "Bi 0.000 0.000 0.000; F 1.664 -0.968 -0.489; F 0.906 1.722 0.396; F -0.023 -0.626 1.884"}}, {"species": "NH3", "name": "ammonia", "formula": "H3N", "smiles": "N", "spin": "singlet"}, {"species": "BiF2(NH2)", "name": "amidodifluorobismuth", "formula": "H2BiF2N", "spin": "singlet", "starts_relaxed": {"by the learned potential": 24, "by DFT, until clearly higher": 3}, "in_PBE0-D3(BJ)": {"bonds_to_the_centre": [{"ligand": "F", "count": 1, "distances_Å": {"Bi–F": 2.015}, "bond_order": 0.58, "relaxed_force_constant_N_per_m": 306, "ligand's_intrinsic_charge_e": -0.62}, {"ligand": "F", "count": 1, "distances_Å": {"Bi–F": 2.001}, "bond_order": 0.62, "relaxed_force_constant_N_per_m": 305, "ligand's_intrinsic_charge_e": -0.61}, {"ligand": "NH2", "count": 1, "distances_Å": {"Bi–N": 2.092}, "bond_order": 0.94, "relaxed_force_constant_N_per_m": 245, "ligand's_intrinsic_charge_e": -0.35}], "angles_degrees": {"F–Bi–F": [96], "F–Bi–N": [91, 99]}, "centre's_charge_e": {"intrinsic": 1.58, "Bader": 1.87}, "dipole_moment_D": 3.61, "highest_filled_level_eV": -8.04, "orbital_gap_eV": 6.46, "zero_point_energy_kJ_per_mol": 74.1, "entropy_at_298_K_J_per_mol_K": 347, "strongest_harmonic_infrared_bands_[cm⁻¹,km/mol]": [[190, 25], [530, 198], [551, 62], [573, 66], [622, 51]], "atoms_Å": "Bi 0.000 0.000 0.000; F 0.679 -1.745 0.745; F 1.394 1.140 0.874; N -1.380 0.464 1.501; H -0.901 0.691 2.366; H -2.047 -0.274 1.695"}}, {"species": "HF", "name": "hydrogen fluoride", "formula": "HF", "smiles": "F", "spin": "singlet"}], "run_times": ["search over shapes, conformers and spins, with the learned potential OrbMol-v2, 4 runs (2 to 6 atoms): 10 to 25 s each on 4 vCPUs (AMD EPYC).", "PBE0-D3(BJ) relaxations and vibrations, in the DFT code, 4 runs (2 to 6 atoms): 4 to 280 s each on 4 vCPUs (AMD EPYC).", "single points in four functionals, with PBE0's charges and bond orders, in the DFT code, 5 runs (2 to 8 atoms): 9 to 75 s each on 4 vCPUs (AMD EPYC).", "PBE0 single points without and with spin–orbit coupling, in the DFT code, 5 runs (2 to 8 atoms): 3 to 10 s each on 4 vCPUs (AMD EPYC).", "CCSD(T) in a triple-zeta basis, and MP2 in a quadruple-zeta one, in the DFT code, 2 runs (4 to 6 atoms): 18 to 52 s each on 8 vCPUs (AMD EPYC, Intel Xeon).", "CCSD(T) in a triple-zeta basis, and MP2 in a quadruple-zeta one, in the DFT code, 2 runs (2 to 4 atoms): 3 s each on 4 vCPUs (AMD EPYC).", "search for the saddle point, with the learned potential OrbMol-v2 (8 atoms): 61 s on 4 vCPUs (AMD EPYC).", "PBE0-D3(BJ) saddle search and vibrations, in the DFT code (8 atoms): 485 s on 4 vCPUs (AMD EPYC).", "CCSD(T) in a triple-zeta basis, and MP2 in a quadruple-zeta one, in the DFT code (8 atoms): 30 s on 16 vCPUs (AMD EPYC)."]}